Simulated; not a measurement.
{"molecule": "LaH(OMe)2", "what": "The cross section and rate for the ionisation of hydridodimethoxolanthanum by electrons, with its polarisability, in the gas", "formula": "C2H7LaO2", "ligands": {"OMe": "methoxo"}, "about": "Each species is calculated as one molecule in vacuum, in its lowest form found. Molecules are chosen to fill series, and some have never been made.", "series": ["The ions of MH(OMe)2, in the gas", "The ions of LaHX2, in the gas", "The ions of LaH₃₋ₙ(OMe)ₙ, in the gas"], "method": {"structure": "The lowest form found of the neutral, a singlet, from starts that the learned potential OrbMol-v2 proposed. It was relaxed in ωB97X-D3(BJ), in PySCF.", "cross_section": "The binary-encounter-Bethe (BEB) model of Kim and Rudd (Phys. Rev. A 50, 3954), a formula with no fitted constant, on the binding and kinetic energies of Hartree–Fock orbitals from PySCF 2.15.1. Those are in def2-TZVP. The level with the largest share (100%) of the orbital that ωB97X-D3(BJ)'s ion lacks is moved to ωB97M-V's vertical ionisation energy, as is any that lies above that, and the others keep Hartree–Fock's energies, which are often too deep. The rates depend strongly on those levels, so they're rougher than the peak. It's the total over all the ions that a collision gives, but leaves out excitation followed by autoionisation. Orbitals of like energies are listed together. Atoms beyond Ne have that basis uncontracted, and SBKJC core potentials, after Huo and Kim (Chem. Phys. Lett. 319, 576). Ionisation from those cores is left out.", "on_G₀W₀'s_levels": "The same sum, on ωB97X-D3(BJ)'s orbitals in that basis, with their binding energies from PySCF's G₀W₀ (density-fitted, by analytic continuation), and with no level moved. Each estimates a band of the photoelectron spectrum, without spin–orbit coupling, though beyond about 20 eV a real band often breaks up into satellites. Levels that DFT puts deeper than 40 eV only keep DFT's energies, and are marked so. A level's make-up is Löwdin's, in the free atoms' orbitals.", "dipole_and_polarisability": "ωB97M-V without its VV10 term, in PySCF, with all electrons in x2c-TZVPPall and diffuse functions. The polarisability is the electronic part alone, from the dipole in small static fields."}, "checks_against_measurements": ["On 1 measured peak cross section of a transition metal's compound, BEB on Hartree–Fock's levels is off by 0.30 Å² (2.0%), but that is too few to judge. BEB on G₀W₀'s levels is off by 9.7%.", "The rates, and the cross sections away from the peak, aren't checked.", "On 23 measured first photoelectron bands of transition metals' compounds (mostly closed shells), G₀W₀ is off by a mean of 0.25 eV (2.6%) and at most 0.7 eV, which passes the limit of 5% that was set beforehand. Their deeper levels aren't checked.", "On 16 measured polarisabilities (of hydrides, halides, three metallocenes and OsO4), ωB97M-V is off by a mean of 0.31 Å³ (3.6%), which passes the limit of 6% that was set beforehand, as do its trends. It had no case like this one, so this counts as unchecked."], "vertical_ionisation_energy_eV": {"ωB97M-V": 8.34, "PBE0-D3(BJ)": 8.0, "r²SCAN-D4": 7.73, "B2GP-PLYP-D3(BJ)": 8.07, "CCSD(T)": 8.17}, "Hartree–Fock_orbitals_[binding_eV,kinetic_eV,electrons]": [[8.9, 15.1, 2, "moved to the ionisation energy"], [11.2, 50.6, 6], [11.3, 49.2, 2], [15.0, 53.1, 2], [15.5, 50.8, 2], [16.1, 33.1, 8], [23.4, 42.0, 4], [27.6, 25.4, 4], [27.8, 29.7, 2], [35.1, 67.0, 4], [48.4, 17.2, 2], [306.1, 436.0, 4], [557.8, 794.4, 4]], "BEB_cross_section_Å²": {"10 eV": 0.522, "12 eV": 1.35, "15 eV": 2.96, "20 eV": 5.94, "30 eV": 10.1, "50 eV": 13.8, "70 eV": 14.7, "100 eV": 14.4, "200 eV": 11.6, "500 eV": 6.89, "1000 eV": 4.19}, "its_peak": {"eV": 76, "Å²": 14.7}, "BEB_rate_coefficient_for_Maxwellian_electrons_m³_per_s": {"kT = 2 eV": {"value": 6.9e-16, "with_the_methods'_highest_and_lowest_ionisation_energies": [6.9e-16, 9.8e-16]}, "kT = 3 eV": {"value": 4.4e-15, "with_the_methods'_highest_and_lowest_ionisation_energies": [4.4e-15, 5.4e-15]}, "kT = 5 eV": {"value": 2.3e-14, "with_the_methods'_highest_and_lowest_ionisation_energies": [2.3e-14, 2.7e-14]}, "kT = 10 eV": {"value": 1.1e-13, "with_the_methods'_highest_and_lowest_ionisation_energies": [1.1e-13, 1.2e-13]}}, "on_G₀W₀'s_levels": {"G₀W₀_levels_[binding_eV,kinetic_eV,electrons,make-up]": [[8.3, 17.5, 2, "65% H 1s"], [9.9, 52.1, 6, "69% O 2p"], [10.1, 50.9, 2, "66% O 2p"], [13.7, 55.0, 2, "52% O 2p, 20% C 2p"], [14.2, 52.4, 2, "53% O 2p, 23% C 2p"], [14.9, 32.1, 8, "49% C 2p, 25% H 1s"], [20.9, 44.3, 2, "32% H 1s, 31% C 2s"], [21.2, 44.6, 2, "33% C 2s, 32% H 1s"], [25.1, 26.8, 2, "87% La 5p"], [25.2, 32.0, 2, "69% La 5p"], [25.6, 25.4, 2, "95% La 5p"], [29.8, 64.6, 4, "62% O 2s"], [43.6, 17.3, 2, "97% La 5s", "DFT's"], [280.2, 435.6, 4, "99% C 1s", "DFT's"], [521.7, 793.8, 4, "100% O 1s", "DFT's"]], "BEB_cross_section_Å²": {"10 eV": 0.541, "12 eV": 1.88, "15 eV": 3.78, "20 eV": 7.33, "30 eV": 12.0, "50 eV": 16.0, "70 eV": 16.9, "100 eV": 16.4, "200 eV": 13.1, "500 eV": 7.7, "1000 eV": 4.67}, "its_peak": {"eV": 74, "Å²": 16.9}, "BEB_rate_coefficient_for_Maxwellian_electrons_m³_per_s": {"kT = 2 eV": 8.9e-16, "kT = 3 eV": 5.6e-15, "kT = 5 eV": 2.9e-14, "kT = 10 eV": 1.3e-13}, "agreement": "Its first level, at 8.27 eV, is 1% below ωB97M-V's vertical ionisation energy. Its peak is 15% above that on Hartree–Fock's levels, and its rate at kT = 3 eV is 27% above theirs."}, "in_ωB97M-V": {"dipole_moment_D": 4.27, "mean_polarisability_Å³": 13.1}, "atoms_in_ωB97X-D3(BJ)_Å": "La 0.000 0.000 0.000; H 2.175 0.190 0.033; C -1.213 -2.644 2.029; O -0.708 -1.526 1.362; H -0.440 -3.414 2.149; H -2.052 -3.092 1.480; H -1.573 -2.375 3.030; C -1.326 -0.413 -3.266; O -0.781 -0.114 -2.015; H -0.751 -1.200 -3.769; H -2.364 -0.761 -3.176; H -1.323 0.471 -3.917", "run_times": ["ωB97X-D3(BJ) relaxations of a neutral species, with its vibrations, and its single points in four functionals and with spin–orbit coupling, and its ions at that structure, its Hartree–Fock orbitals and its dipole in small fields, in PySCF (12 atoms): 610 s on 8 vCPUs (AMD EPYC).", "ωB97X-D3(BJ) single points of a neutral and its cation, with the neutral's Hartree–Fock orbitals and G0W0 levels, in PySCF (12 atoms): 46 s on 4 vCPUs (Intel Xeon)."]}